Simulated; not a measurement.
{"formula": "YScPdAu", "space_group": "Amm2", "property": "plasma frequency and Fermi velocity", "method": {"name": "r²SCAN", "program": "The DFT code and BoltzTraP2 26.3.1", "known_error": "In our tests on 28 metals, its plasma frequencies missed the measured ones by 13% in the median and were mostly too high, most of all in the magnets Fe and FeSn, at 1.7 and 2.6 times the measured."}, "notes": ["BoltzTraP2 interpolated the bands from 407 irreducible k-points. The sums over the Fermi surface are at 300 K, without spin–orbit coupling. The plasma frequency is Drude's, unscreened. All electrons are taken to have one mean free path λ, which isn't calculated. Correlations that make electrons heavier are left out."], "values": {"plasma_frequency_eV": 3.89, "rms_fermi_velocity_1e5_m_per_s": 4.51, "resistivity_times_mean_free_path_1e-16_ohm_m2": 15.9, "lowest_plasma_frequency_eV": 3.16, "highest_plasma_frequency_eV": 4.31, "resistivity_times_mean_free_path_along_best_axis_1e-16_ohm_m2": 13.2, "resistivity_times_mean_free_path_along_worst_axis_1e-16_ohm_m2": 23.0}, "structure": {"cell": {"a": 4.605, "b": 3.599, "c": 10.261}, "sites": [["Y", "2a", 0, 0, 0], ["Sc", "2b", 0.5, 0, 0.2787], ["Pd", "2a", 0, 0, 0.7296], ["Au", "2b", 0.5, 0, 0.5591]], "relaxed_in": "r²SCAN", "starting_structure": "a calculated one from the Alexandria database"}, "ground_state": {"method": "r²SCAN", "program": "dft", "energy_above_hull_meV_per_atom": 52, "magnetic_order": "none"}, "notes_on_the_results": {"notes": ["The plasma frequency is 4.31 eV along b, 4.09 along a and 3.16 along c, with a root mean square of 3.89. On their own k-mesh, these sums have 0.60 states per eV and atom at the Fermi level.", "The resistivity times λ is 13.2 × 10⁻¹⁶ Ω m² along b, 14.4 along a and 23.0 along c, with a harmonic mean of 15.9."]}, "run_times": {"this_property": ["r²SCAN single point with band energies, 3 runs (4 atoms, 540 k-points): from 16 s (bands at 168 k-points) to 28 s (bands at 320 k-points) on 4 vCPUs (AMD EPYC), summing to 62 s.", "BoltzTraP2, band interpolation and Boltzmann transport, 2 runs (4 atoms, 4 bands): 4 s (168 irreducible k-points) and 5 s (407 irreducible k-points) on 4 vCPUs (Intel Xeon).", "Together these used 4.7 vCPU-minutes."]}}